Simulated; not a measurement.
{"material": "amorphous SiO₂/largely crystalline HfO₂ with an oxide layer of 50% La and 50% Ra", "family": "dipole layers between amorphous silica and largely crystalline hafnia", "design": {"dopant": "La", "codopant": "Ra", "share": 50}, "added_cations_1e14_per_cm2": {"La": 3.63, "Ra": 3.63}, "method": "Learned potentials made this structure. NEP89 quenched the two films, and PET-MAD relaxed them, and then, with every mass set to 25 u, melted the middle of the stack at 5000 K, held it at 3200 K for 4.5 ps, cooled it to 1400 K in 9 ps and then to 100 K, and relaxed it. r²SCAN in our DFT code at 500 eV (PAW, Γ point, dipole correction) then relaxed it for up to 12 steps, towards 0.12 eV/Å. Atoms tagged 0 stayed where the potentials put them, and those tagged 2 moved as one body. The undoped stacks' and crystalline oxides' values were calculated beforehand in our DFT code, with the same PAW files. A threshold shift is the vacuum step of a blank, which is the same stack with a layer of HfO₂, less this stack's.", "check_against_measurements": {"summary": "This method missed its check against measured shifts twice. At first, against the stack with no layer, only three of La, Al, Y, Mg and Sc had the right sign, where four were asked. The blank was brought in after that, and Ti, Ta, Sr and three lanthanides were tried, the last with Y standing in for them in the melt. Differences between layers were then 0.32 V off (root mean square), where 0.25 was allowed and predicting no change gives 0.44. Against the blank, ten of the 11 shifts were too negative, and two of the three measured as positive weren't reproduced. The most negative shift was about twice the largest reported for it, and for the four new elements with negative measured shifts, differences were no better than predicting none. So the check supports a large change's direction, and not its size. Most measured doses are unknown, and two values are inferred from abstracts. The other elements, and the gap, thickness and energy, are unchecked.", "properties": {"threshold shift": {"bar": "missed, with differences between layers 0.32 V off, where 0.25 was allowed and predicting no change gives 0.44, and two of three measured positive shifts not reproduced", "least_change_taken_as_resolved": "0.75 V"}}}, "limits": "There is no silicon channel, gate metal or fixed charge, and the layer was put at the interface by hand. The potentials have no explicit long-range electrostatics. PET-MAD's energies favour large dipoles more than r²SCAN's do, so it probably exaggerates differences between layers. The slab's free faces can set its gap. The melt's height is fixed by an assumed volume for each oxide, which the added thickness mostly repeats.", "zero_of_the_shifts": "The blank only adds HfO₂ to HfO₂, which should shift nothing, yet its vacuum step lies 0.26 ± 0.05 V from that of the stack with no layer, for an unknown cause. So the zero of these shifts is unsure by about that much, and those from the blank were mostly more negative than the measured ones.", "cells": 127, "threshold_shift_V": {"mean": -1.103, "standard_error": 0.084}, "added_thickness_angstrom": {"mean": 3.382, "standard_error": 0.025}, "slab_gap_r2SCAN_plus_HSE06_opening_eV": {"mean": 4.576, "standard_error": 0.053}, "energy_per_cation_from_crystalline_oxide_eV": {"mean": -0.84, "standard_error": 0.033}, "single_cells_shifts_V": [-0.66, -1.07, 0.4, -1.66, -1.0, -0.25, -2.5, -3.03, -1.12, -1.11, -0.99, -0.92, -1.31, -1.4, 1.1, 0.18, -1.64, -2.68, -0.16, 0.73, 0.12, 0.45, 1.23, -1.13, -0.72, -1.65, -1.77, -1.93, -0.09, -2.14, -1.15, -2.67, -2.15, -0.58, -0.61, -1.31, -1.92, -1.14, -0.85, -1.08, -1.78, -0.38, -2.1, -2.55, -1.92, -1.39, -0.2, -0.88, -2.24, -0.55, -0.43, -1.91, -0.47, -0.4, -1.09, 0.33, -1.56, -2.03, -0.51, -1.94, -1.18, -2.34, -0.83, -0.39, -1.45, -0.68, -2.05, -0.63, -0.94, -1.63, -1.56, -0.27, 0.16, -0.49, -1.02, -2.8, -0.57, -1.26, -1.19, -2.02, -1.85, -1.2, -1.81, -1.62, -0.75, -2.08, 0.93, -1.96, -0.35, 0.17, -2.04, -3.6, -1.43, -1.58, -2.04, 0.19, -0.63, -1.84, -1.67, -0.97, 0.96, -0.85, 0.04, -0.52, -1.12, -0.97, -1.16, 0.18, -0.67, -1.93, -1.91, -1.11, -3.35, -0.95, -0.79, -1.58, -0.0, 0.16, -2.2, -2.6, 0.63, -0.47, -1.73, -2.33, 0.08, -0.71, -1.69], "report": "Means over 127 cells, each ± its standard error. Of its oxygens, 52% also bind Si and 51% Hf. Its depths have a standard deviation of 2.1 Å.\nRa: effective coordination number 6.1, with Ra–O bonds of 2.81 Å. Of its oxygens, 31% also bind Si and 73% Hf. Its depths have a standard deviation of 2.1 Å.\nAgainst the stack with no layer, Si–O–Si bridges change by −1.3 ± 0.2 a cell, and oxygens on just one Si by +2.7 ± 0.3. Against the blank, whose HfO₂ itself opens about two bridges, they change by +0.7 ± 0.2 and −1.4 ± 0.3.\nCells with an O–O bond: 3.\nThickness added to the stack with no layer: +3.38 ± 0.02 Å. The melt was held 3.24 Å taller, by an assumed 44.7 Å³ for each added cation with its oxygen, so this thickness mostly repeats an input.\nGap of the whole slab: 4.58 ± 0.05 eV, against 5.09 in the blank. It is r²SCAN's mean of 3.58 eV, plus the 1.00 eV that HSE06 adds in 4 of the cells.\nIn r²SCAN the highest filled state lies 92% on O, with 35% in the two unmelted outer layers. In r²SCAN the lowest empty state lies 52% on O, 21% on Hf, 14% on La, 8% on Si, 6% on Ra, with 37% in the two unmelted outer layers. A state's shares are as our DFT code divides it among the atoms, and another division would give other shares.\nEnergy to take in a cation from La₂O₃ (space group 164, relaxed in r²SCAN in VASP) and RaO (space group 225, relaxed in r²SCAN in VASP): −0.84 ± 0.03 eV. It includes what the fast quench leaves in the glass.\nr²SCAN's root mean square force on the melted atoms was 0.43 eV/Å before it relaxed them. The largest force left in a cell has a median of 0.10 eV/Å, and is at most 1.90.", "run_times": ["melt and quench of 2 cells with the learned potential PET-MAD, 64 runs (162 atoms): 2,928 to 5,736 s each on 4 vCPUs (AMD EPYC, Intel Xeon).", "r²SCAN relaxation in our DFT code, 128 runs (162 atoms): 255 to 2,929 s each on 16 vCPUs (AMD EPYC, Intel Xeon).", "HSE06 single point in our DFT code, 4 runs (162 atoms): 498 to 577 s each on 16 vCPUs (AMD EPYC)."]}